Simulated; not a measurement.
{"formula": "HfTiPd2", "space_group": "P4/mmm", "property": "optical response and colour of a metal", "method": {"name": "r²SCAN", "program": "dft", "known_error": "In our tests on 21 metals, its reflectance near 633 nm missed the measured one by 4 percentage points in the median, but by 19 to 28 in copper, TiN and AuAl₂, and in an earlier test by 38 in VN."}, "notes": ["The spectrum is that of independent particles, without local fields or spin–orbit coupling. The free electrons' damping isn't calculated, but taken as 0.1 eV. The transitions between bands are smeared by 0.1 eV, and their lifetimes, which would smooth peaks and dips, are left out.", "A reflectance is a flat surface's at normal incidence, and the colour is that of its mirror reflection in daylight. They and ε are means over polarisations. The film is free-standing and has that mean ε, and the sunlight is AM1.5G. The sphere is far smaller than the wavelength, and a value for a range is a mean over photon energy. The dip is the lowest clear local minimum from 390 to 750 nm, and its place is only rough.", "These are the figures of the magnetic order that is given, and can change much with that order. The plasma energy and colour can be far off if the moments are false. Its magnetic order, with its orbitals, has less symmetry than the structure, and so adds to any difference between polarisations. Domains, or warmth, would average that part out.", "The lowest plasmon is taken as the first energy at which ε₁ rises through zero with an ε₂ under 2, or under 5 if that zero is sharp. The strongest peak of energy loss can lie far higher. Over 8 eV ε₁ often grazes zero, so the plasmon can be many eV wide, and another zero could have counted. Its energy hasn't been tested against measurement.", "The remaining notes are on the crystal's structure and ground state.", "r²SCAN can give a metal moments that are too large, or that the real one lacks, and can choose the wrong order."], "caution": "The crystal's structure or ground state is in some doubt; see the notes after the results.", "values": {"unscreened_plasma_energy_of_free_electrons_eV": 4.59, "polarisation_of_plasmon_and_onset": "along c", "lowest_plasmon_eV": 8.87, "interband_onset_eV": null, "reflectance_percent": {"450 nm": 36, "550 nm": 54, "633 nm": 63, "650 nm": 64}, "permittivity_at_633_nm": {"ε1": -9.0, "ε2": 14}, "dip_in_reflectance": {"wavelength_nm": 430, "reflectance_percent": 35}, "interband_ε2": {"0.5 eV": 95, "0.75 eV": 57, "1 eV": 34, "1.25 eV": 28, "1.5 eV": 24, "2 eV": 13, "3 eV": 8.8, "5 eV": 12}, "plasmonic_quality_−ε1/ε2_at_633_nm": 0.64, "colour_CIELAB": {"L*": 78, "a*": 2, "b*": 19, "C*": 19}, "sunlight_absorbed_by_an_opaque_piece_percent": 37, "daylight_through_a_10_nm_film_percent": 37, "width_of_hyperbolic_range_eV": null, "absorption_of_a_small_sphere_in_water_um2_per_um3": {"400 to 700 nm": 23, "700 to 1350 nm": 4.7}, "mean_interband_ε2_from_800_to_2500_nm": 44}, "structure": {"cell": {"a": 4.145, "c": 3.883}, "sites": [["Hf", "1a", 0, 0, 0], ["Ti", "1c", 0.5, 0.5, 0], ["Pd", "2e", 0, 0.5, 0.5]], "relaxed_in": "r²SCAN", "starting_structure": "a calculated one from the Alexandria database"}, "ground_state": {"method": "r²SCAN", "program": "dft", "energy_above_hull_meV_per_atom": 85, "magnetic_order": "antiferromagnetic"}, "notes_on_the_results": {"notes": ["The free electrons' plasma energy is 4.59 eV (4.0 across c and 5.6 along c). The plasmon is given for light polarised along c, where the crystal conducts best. That polarisation's ε₁ first rises through zero at 2.52 eV, but with an ε₂ of 5.8 that is too damped to count as a plasmon. The lowest zero that is sharp, or has little loss, is the plasmon at 8.87 eV.", "Up to 8 eV, the mean ε₂ of the transitions between bands has a local peak of 12 at 4.6 eV. For light polarised along c, the ε₂ of the transitions between bands is already over 1 at 0.3 eV, the lowest energy that is looked at, so no onset is given. A clear window, in which it stays under 1 just above the plasmon, is looked for only where the plasmon lies under 5 eV.", "At 633 nm, by axis, ε is −11 + 17i across c and −5.1 + 7.9i along c. Depending on the polarisation, it reflects 66% across c and 56% along c, a contrast of 11 points by the unrounded values.", "Between 0.5 and 5 eV, a small sphere of it in water absorbs with its most prominent peak at 2.50 eV, where its cross-section for each volume is 29 μm² per μm³ and ε is −0.15 + 5.8i for the polarisation that absorbs most. By 5 eV that cross-section has risen further, to 43. The sphere's plasmon needs ε₁ near −3.5 and a small ε₂.", "From 4.40 eV to 5.43 eV, ε₁ is negative for one polarisation and positive for another, and that is the widest of several such stretches. But to count as hyperbolic it has to be larger in size than ε₂ in both, and no such range is 0.05 eV wide. Within that stretch it comes nearest at 4.92 eV, where ε is −2.8 + 12i across c and 3.0 + 12i along c.", "The order of its spins splits polarisations that the structure makes alike, so its contrast between polarisations and any hyperbolic range may owe something to that order, and aren't given as values.", "The remaining notes are on the crystal's structure and ground state.", "In its magnetic order, a distortion strains the crystal by up to 0.3%, which is averaged out in the structure that is given."]}, "run_times": {"this_property": ["r²SCAN single point with independent-particle optics (8 atoms, 700 k-points, 175-point k-mesh for the optics, 157 bands, k·p interpolation between the k-points, spin-polarised): 2.3 min on 16 vCPUs (Intel Xeon)."]}}